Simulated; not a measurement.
{"series": "On amorphous HfO₂ with 6.7 F per nm², one Hf atom takes one Me₂amd after another", "what_changes": "their number", "about": "These values are gathered from the members' own records, and the series may have further members that aren't given here. A pair of members is compared in the methods that have both. The methods disagree on it if two put it in opposite orders, each by more than any stated margin, and it's otherwise too close to tell if one is within that margin. Signs are counted likewise. A percentage is null where the mean size is within the margin. Agreement between methods doesn't show that they're right.", "quantities": [{"quantity": "the energy to take up the last ligand from its acid, in eV", "methods_and_checks": ["A model of a step in thermal atomic layer etching. Materials and reagents are varied systematically, so this pair needn't be a known or workable etch. Each value is the energy of its equation's right side less the left, so a large positive one is a very unfavourable step. What isn't in square brackets is a gas. Each gas is the one written molecule, though some would condense or form dimers, as those of Al and Ga do strongly. Plane-wave PAW DFT, with no zero-point terms. Learned potentials proposed the structures, r²SCAN+rVV10 converged them, and any other method is a single point on those. RPBE has no dispersion term, so can put a state that dispersion binds, as it does a large adsorbed molecule, far too high. This sort missed our check against the temperatures at which chlorosilanes and TiCl₄ begin to etch fluoride powders, which tests only an order. Over 17 cases, the energy of an atom's whole removal from one flat face in r²SCAN+rVV10 put 28 of 38 like pairs (74%) in the measured order, where the mark was 75% and chance gives 50%. Those cases rest on seven slabs, and no other ligand or sort of surface was tested. With two or more ligands on the atom, one search alone can miss a far lower form. "], "members": [{"member": "1", "note": "[surface] + H(Me₂amd) → [Hf with 1 Me₂amd] + HF. It starts from a rebuilt surface, 0.21 eV below the prepared one in r²SCAN+rVV10, in which the Hf atom has 5 F and 1 O as neighbours. An O and an F beside that atom have traded sites. Me₂amd is N,N'-dimethylacetamidinate. The whole face can rebuild to a lower form. Its own record lists a doubt.", "r²SCAN+rVV10": -0.09, "HSE06-D3(BJ)": -0.18, "rev-vdW-DF2": 0.01, "RPBE": 0.99, "ωB97M-V": -0.19}, {"member": "2", "note": "[Hf with 1 Me₂amd] + H(Me₂amd) → [Hf with 2 Me₂amd] + HF. It starts from a rebuilt surface, 0.21 eV below the prepared one in r²SCAN+rVV10, in which the Hf atom has 5 F and 1 O as neighbours. An O and an F beside that atom have traded sites. Me₂amd is N,N'-dimethylacetamidinate. The whole face can rebuild to a lower form. Its own record lists a doubt.", "r²SCAN+rVV10": 0.35, "HSE06-D3(BJ)": 0.22, "rev-vdW-DF2": 0.39, "RPBE": 1.54, "ωB97M-V": 0.25}, {"member": "3", "note": "[Hf with 2 Me₂amd] + H(Me₂amd) → [Hf with 3 Me₂amd] + HF. It starts from a rebuilt surface, 0.21 eV below the prepared one in r²SCAN+rVV10, in which the Hf atom has 5 F and 1 O as neighbours. An O and an F beside that atom have traded sites. With 3 Me₂amd, 1 of the surface's own O has changed site. That state's energy includes this, on which the methods can differ much. Me₂amd is N,N'-dimethylacetamidinate. The whole face can rebuild to a lower form. Its own record lists a doubt.", "r²SCAN+rVV10": 0.43, "HSE06-D3(BJ)": 0.23, "rev-vdW-DF2": 0.44, "RPBE": 1.41, "ωB97M-V": 0.31}], "agreement": {"margin": 0.03, "all methods but RPBE": {"on_each_member's_sign": {"agree": 2, "disagree": 0, "too_close_to_tell": 1}, "on_each_pair's_order": {"agree": 2, "disagree": 0, "too_close_to_tell": 1}}, "all methods": {"on_each_member's_sign": {"agree": 2, "disagree": 1}, "on_each_pair's_order": {"agree": 2, "disagree": 1}}, "HSE06-D3(BJ) against r²SCAN+rVV10": {"on_each_member's_sign": {"agree": 3, "disagree": 0}, "on_each_pair's_order": {"agree": 2, "disagree": 0, "too_close_to_tell": 1}, "mean_difference": -0.14, "mean_absolute_difference_as_percent_of_the_mean_size": 48.3, "mean_absolute_difference_in_changes_between_members_as_percent_of_their_mean_size": 21.2}, "rev-vdW-DF2 against r²SCAN+rVV10": {"on_each_member's_sign": {"agree": 2, "disagree": 0, "too_close_to_tell": 1}, "on_each_pair's_order": {"agree": 3, "disagree": 0}, "mean_difference": 0.05, "mean_absolute_difference_as_percent_of_the_mean_size": 17.2, "mean_absolute_difference_in_changes_between_members_as_percent_of_their_mean_size": 17.3}, "ωB97M-V against r²SCAN+rVV10": {"on_each_member's_sign": {"agree": 3, "disagree": 0}, "on_each_pair's_order": {"agree": 3, "disagree": 0}, "mean_difference": -0.107, "mean_absolute_difference_as_percent_of_the_mean_size": 36.8, "mean_absolute_difference_in_changes_between_members_as_percent_of_their_mean_size": 3.8}, "RPBE against r²SCAN+rVV10": {"on_each_member's_sign": {"agree": 2, "disagree": 1}, "on_each_pair's_order": {"agree": 2, "disagree": 1}, "mean_difference": 1.08, "mean_absolute_difference_as_percent_of_the_mean_size": 373.6, "mean_absolute_difference_in_changes_between_members_as_percent_of_their_mean_size": 40.4}}}, {"quantity": "the energy for the atom to leave with its ligands, in eV", "methods_and_checks": ["A model of a step in thermal atomic layer etching. Materials and reagents are varied systematically, so this pair needn't be a known or workable etch. Each value is the energy of its equation's right side less the left, so a large positive one is a very unfavourable step. What isn't in square brackets is a gas. Each gas is the one written molecule, though some would condense or form dimers, as those of Al and Ga do strongly. Plane-wave PAW DFT, with no zero-point terms. Learned potentials proposed the structures, r²SCAN+rVV10 converged them, and any other method is a single point on those. RPBE has no dispersion term, so can put a state that dispersion binds, as it does a large adsorbed molecule, far too high. This sort missed our check against the temperatures at which chlorosilanes and TiCl₄ begin to etch fluoride powders, which tests only an order. Over 17 cases, the energy of an atom's whole removal from one flat face in r²SCAN+rVV10 put 28 of 38 like pairs (74%) in the measured order, where the mark was 75% and chance gives 50%. Those cases rest on seven slabs, and no other ligand or sort of surface was tested. With two or more ligands on the atom, one search alone can miss a far lower form. "], "members": [{"member": "1", "note": "[Hf with 1 Me₂amd] → [vacancy] + HfF₃(Me₂amd). It starts from a rebuilt surface, 0.21 eV below the prepared one in r²SCAN+rVV10, in which the Hf atom has 5 F and 1 O as neighbours. An O and an F beside that atom have traded sites. Around the vacancy, 1 of the surface's own O has changed site. That state's energy includes this, on which the methods can differ much. The whole face can rebuild to a lower form. Its own record lists a doubt.", "r²SCAN+rVV10": 4.81, "HSE06-D3(BJ)": 4.58, "rev-vdW-DF2": 3.86, "RPBE": 1.43, "ωB97M-V": 5.0}, {"member": "2", "note": "[Hf with 2 Me₂amd] → [vacancy] + HfF₂(Me₂amd)₂. It starts from a rebuilt surface, 0.21 eV below the prepared one in r²SCAN+rVV10, in which the Hf atom has 5 F and 1 O as neighbours. An O and an F beside that atom have traded sites. Around the vacancy, 1 of the surface's own O has changed site. That state's energy includes this, on which the methods can differ much. The whole face can rebuild to a lower form. Its own record lists a doubt.", "r²SCAN+rVV10": 4.91, "HSE06-D3(BJ)": 4.76, "rev-vdW-DF2": 3.94, "ωB97M-V": 5.13}, {"member": "3", "note": "[Hf with 3 Me₂amd] → [vacancy] + HfF(Me₂amd)₃. It starts from a rebuilt surface, 0.21 eV below the prepared one in r²SCAN+rVV10, in which the Hf atom has 5 F and 1 O as neighbours. An O and an F beside that atom have traded sites. With 3 Me₂amd, 1 of the surface's own O has changed site. That state's energy includes this, on which the methods can differ much. Around the vacancy, 1 of the surface's own O has changed site. That state's energy includes this, on which the methods can differ much. The whole face can rebuild to a lower form. Its own record lists a doubt.", "r²SCAN+rVV10": 5.08, "HSE06-D3(BJ)": 5.13, "rev-vdW-DF2": 4.11, "RPBE": 0.41, "ωB97M-V": 5.38}]}, {"quantity": "the energy of the whole removal from this site, in eV", "methods_and_checks": ["A model of a step in thermal atomic layer etching. Materials and reagents are varied systematically, so this pair needn't be a known or workable etch. Each value is the energy of its equation's right side less the left, so a large positive one is a very unfavourable step. What isn't in square brackets is a gas. Each gas is the one written molecule, though some would condense or form dimers, as those of Al and Ga do strongly. Plane-wave PAW DFT, with no zero-point terms. Learned potentials proposed the structures, r²SCAN+rVV10 converged them, and any other method is a single point on those. RPBE has no dispersion term, so can put a state that dispersion binds, as it does a large adsorbed molecule, far too high. This sort missed our check against the temperatures at which chlorosilanes and TiCl₄ begin to etch fluoride powders, which tests only an order. Over 17 cases, the energy of an atom's whole removal from one flat face in r²SCAN+rVV10 put 28 of 38 like pairs (74%) in the measured order, where the mark was 75% and chance gives 50%. Those cases rest on seven slabs, and no other ligand or sort of surface was tested. With two or more ligands on the atom, one search alone can miss a far lower form. "], "members": [{"member": "1", "note": "[surface] + H(Me₂amd) → [vacancy] + HfF₃(Me₂amd) + HF. It starts from a rebuilt surface, 0.21 eV below the prepared one in r²SCAN+rVV10, in which the Hf atom has 5 F and 1 O as neighbours. An O and an F beside that atom have traded sites. Around the vacancy, 1 of the surface's own O has changed site. That state's energy includes this, on which the methods can differ much. The whole face can rebuild to a lower form. Its own record lists a doubt.", "r²SCAN+rVV10": 4.72, "HSE06-D3(BJ)": 4.4, "rev-vdW-DF2": 3.87, "RPBE": 2.43, "ωB97M-V": 4.81}, {"member": "2", "note": "[surface] + 2 H(Me₂amd) → [vacancy] + HfF₂(Me₂amd)₂ + 2 HF. It starts from a rebuilt surface, 0.21 eV below the prepared one in r²SCAN+rVV10, in which the Hf atom has 5 F and 1 O as neighbours. An O and an F beside that atom have traded sites. Around the vacancy, 1 of the surface's own O has changed site. That state's energy includes this, on which the methods can differ much. The whole face can rebuild to a lower form. Its own record lists a doubt.", "r²SCAN+rVV10": 5.17, "HSE06-D3(BJ)": 4.79, "rev-vdW-DF2": 4.34, "RPBE": 3.19, "ωB97M-V": 5.19}, {"member": "3", "note": "[surface] + 3 H(Me₂amd) → [vacancy] + HfF(Me₂amd)₃ + 3 HF. It starts from a rebuilt surface, 0.21 eV below the prepared one in r²SCAN+rVV10, in which the Hf atom has 5 F and 1 O as neighbours. An O and an F beside that atom have traded sites. Around the vacancy, 1 of the surface's own O has changed site. That state's energy includes this, on which the methods can differ much. The whole face can rebuild to a lower form. Its own record lists a doubt.", "r²SCAN+rVV10": 5.77, "HSE06-D3(BJ)": 5.39, "rev-vdW-DF2": 4.95, "RPBE": 4.36, "ωB97M-V": 5.75}], "agreement": {"margin": 0.03, "all methods but RPBE": {"on_each_member's_sign": {"agree": 3, "disagree": 0}, "on_each_pair's_order": {"agree": 3, "disagree": 0}}, "all methods": {"on_each_member's_sign": {"agree": 3, "disagree": 0}, "on_each_pair's_order": {"agree": 3, "disagree": 0}}, "HSE06-D3(BJ) against r²SCAN+rVV10": {"on_each_member's_sign": {"agree": 3, "disagree": 0}, "on_each_pair's_order": {"agree": 3, "disagree": 0}, "mean_difference": -0.36, "mean_absolute_difference_as_percent_of_the_mean_size": 6.9, "mean_absolute_difference_in_changes_between_members_as_percent_of_their_mean_size": 5.7}, "rev-vdW-DF2 against r²SCAN+rVV10": {"on_each_member's_sign": {"agree": 3, "disagree": 0}, "on_each_pair's_order": {"agree": 3, "disagree": 0}, "mean_difference": -0.833, "mean_absolute_difference_as_percent_of_the_mean_size": 16.0, "mean_absolute_difference_in_changes_between_members_as_percent_of_their_mean_size": 2.9}, "ωB97M-V against r²SCAN+rVV10": {"on_each_member's_sign": {"agree": 3, "disagree": 0}, "on_each_pair's_order": {"agree": 3, "disagree": 0}, "mean_difference": 0.03, "mean_absolute_difference_as_percent_of_the_mean_size": 0.8, "mean_absolute_difference_in_changes_between_members_as_percent_of_their_mean_size": 10.5}, "RPBE against r²SCAN+rVV10": {"on_each_member's_sign": {"agree": 3, "disagree": 0}, "on_each_pair's_order": {"agree": 3, "disagree": 0}, "mean_difference": -1.89, "mean_absolute_difference_as_percent_of_the_mean_size": 36.3, "mean_absolute_difference_in_changes_between_members_as_percent_of_their_mean_size": 83.8}}}]}